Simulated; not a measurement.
{"formula": "Cs3Ir2H9", "space_group": "P6_3/mmc", "property": "phonon spectrum", "method": {"name": "harmonic phonons by finite displacements in r²SCAN", "program": "The DFT code for the forces and phonopy 4.13 for the interpolation, with our own scripts for the force constants and sums", "known_error": "In our tests of r²SCAN on insulators without moments, the highest optical frequency at Γ, without any longitudinal shift, was typically 1.3% from the measured one (91 crystals) and the entropy at 298 K 1.2% (62), with nine in ten within about 6 and 4%, but one soft polar mode was 30% too low."}, "notes": ["The force constants are from frozen waves at 4 distinct wavevectors, on a superlattice that is at least 12 Å across.", "The LO–TO splitting is from Born charges and ε∞ found by perturbation theory with r²SCAN.", "The sums over the modes are given whether or not the crystal survives to each temperature, and leave out anharmonicity and thermal expansion.", "An instability between the calculated wavevectors could be missed, as could a weak one to a uniform strain.", "The Debye temperature is that of a Debye spectrum with the same mean frequency, and can lie far from the usual one, which rests on the sound waves.", "The dispersion's lines are in the reciprocal axes of the conventional cell, and run from Γ up to the wave that doubles the primitive cell. A point with * is interpolated, which is least sure for the lowest branches, and can make a real mode imaginary. At ζ = 0 the longitudinal modes have their shift for that direction.", "The values leave out spin–orbit coupling.", "The remaining notes are on the crystal's structure and ground state.", "The gap in r²SCAN is typically 20 to 30% too narrow, by our tests."], "values": {"has_imaginary_modes": false, "highest_frequency_cm-1": 2129, "optical_frequencies_at_gamma_cm-1": [19, 19, 32, 32, 35, 45, 45, 45, 51, 59, 61, 61, 61, 62, 62, 63, 67, 76, 76, 76, 76, 78, 78, 81, 81, 208, 208, 372, 372, 537, 537, 538, 538, 566, 567, 619, 619, 619, 619, 686, 687, 730, 772, 772, 772, 772, 803, 808, 808, 808, 808, 843, 843, 843, 843, 893, 894, 906, 906, 907, 907, 955, 958, 1454, 1454, 1456, 1456, 1490, 1493, 2067, 2067, 2069, 2069, 2084, 2088, 2088, 2090, 2090, 2116, 2126, 2129], "frequencies_at_zone_boundary_cm-1": {"A": [11, 11, 11, 11, 25, 25, 40, 40, 40, 40, 48, 48, 56, 56, 62, 62, 62, 62, 76, 76, 76, 76, 79, 79, 80, 80, 80, 80, 208, 208, 372, 372, 537, 537, 537, 537, 566, 566, 619, 619, 619, 619, 686, 686, 772, 772, 772, 772, 802, 802, 808, 808, 808, 808, 843, 843, 843, 843, 893, 893, 906, 906, 906, 906, 959, 959, 1455, 1455, 1455, 1455, 1492, 1492, 2068, 2068, 2068, 2068, 2089, 2089, 2089, 2089, 2118, 2118, 2128, 2128], "M": [27, 28, 35, 35, 35, 37, 39, 50, 50, 51, 51, 52, 54, 58, 59, 59, 62, 66, 67, 70, 76, 76, 77, 77, 79, 79, 80, 80, 208, 208, 374, 374, 538, 538, 539, 540, 566, 566, 618, 618, 619, 619, 686, 686, 717, 733, 773, 773, 773, 773, 806, 809, 809, 814, 843, 843, 844, 844, 893, 893, 905, 905, 906, 909, 953, 953, 1454, 1454, 1459, 1460, 1485, 1485, 2065, 2068, 2069, 2075, 2084, 2087, 2088, 2089, 2093, 2100, 2122, 2122], "L": [30, 30, 32, 32, 37, 37, 44, 44, 50, 50, 53, 53, 54, 54, 61, 61, 63, 63, 69, 69, 76, 76, 77, 77, 78, 78, 82, 82, 208, 208, 374, 374, 538, 538, 539, 539, 566, 566, 618, 618, 619, 619, 686, 686, 726, 726, 773, 773, 773, 773, 808, 808, 811, 811, 843, 843, 844, 844, 893, 893, 905, 905, 908, 908, 953, 953, 1454, 1454, 1460, 1460, 1485, 1485, 2067, 2067, 2073, 2073, 2084, 2084, 2088, 2088, 2098, 2098, 2122, 2122]}, "dispersion_cm-1": {"(ζ, 0, 0)": {"ζ = 0": [0, 0, 0, 19, 19, 32, 32, 35, 45, 45, 45, 51, 59, 61, 61, 62, 62, 63, 63, 67, 76, 76, 76, 78, 78, 81, 81, 104, 208, 208, 371, 372, 537, 537, 538, 539, 566, 567, 619, 619, 619, 619, 686, 687, 730, 772, 772, 772, 772, 803, 808, 808, 808, 808, 843, 843, 843, 844, 893, 894, 906, 906, 907, 907, 955, 958, 1454, 1454, 1456, 1462, 1490, 1493, 2067, 2067, 2069, 2069, 2084, 2088, 2088, 2090, 2100, 2116, 2126, 2129], "ζ = 1/4*": [17, 18, 28, 29, 35, 37, 40, 42, 43, 48, 49, 54, 54, 56, 59, 59, 60, 62, 63, 66, 77, 77, 77, 78, 80, 81, 83, 96, 207, 208, 373, 373, 537, 538, 539, 539, 566, 567, 618, 618, 619, 619, 686, 686, 721, 766, 772, 773, 773, 773, 806, 808, 809, 811, 843, 843, 844, 844, 892, 893, 905, 906, 907, 909, 954, 954, 1454, 1455, 1457, 1461, 1488, 1489, 2066, 2067, 2068, 2072, 2082, 2087, 2089, 2091, 2100, 2105, 2123, 2124], "ζ = 1/2": [27, 28, 35, 35, 35, 37, 39, 50, 50, 51, 51, 52, 54, 58, 59, 59, 62, 66, 67, 70, 76, 76, 77, 77, 79, 79, 80, 80, 208, 208, 374, 374, 538, 538, 539, 540, 566, 566, 618, 618, 619, 619, 686, 686, 717, 733, 773, 773, 773, 773, 806, 809, 809, 814, 843, 843, 844, 844, 893, 893, 905, 905, 906, 909, 953, 953, 1454, 1454, 1459, 1460, 1485, 1485, 2065, 2068, 2069, 2075, 2084, 2087, 2088, 2089, 2093, 2100, 2122, 2122]}, "(ζ, ζ, 0)": {"ζ = 0": [0, 0, 0, 19, 19, 32, 32, 35, 45, 45, 45, 51, 59, 61, 61, 62, 62, 63, 63, 67, 76, 76, 76, 78, 78, 81, 81, 104, 208, 208, 371, 372, 537, 537, 538, 539, 566, 567, 619, 619, 619, 619, 686, 687, 730, 772, 772, 772, 772, 803, 808, 808, 808, 808, 843, 843, 843, 844, 893, 894, 906, 906, 907, 907, 955, 958, 1454, 1454, 1456, 1462, 1490, 1493, 2067, 2067, 2069, 2069, 2084, 2088, 2088, 2090, 2100, 2116, 2126, 2129], "ζ = 1/3*": [33, 33, 35, 35, 42, 44, 47, 47, 52, 52, 52, 52, 56, 56, 57, 58, 63, 63, 67, 69, 74, 74, 77, 77, 78, 78, 78, 82, 207, 207, 374, 374, 539, 539, 539, 539, 566, 566, 617, 618, 620, 620, 686, 686, 721, 721, 773, 773, 773, 773, 806, 811, 811, 811, 844, 844, 844, 844, 893, 893, 905, 907, 907, 907, 952, 952, 1455, 1456, 1459, 1459, 1484, 1484, 2067, 2067, 2068, 2076, 2084, 2084, 2086, 2086, 2095, 2101, 2122, 2122], "ζ = 1/2": [27, 28, 35, 35, 35, 37, 39, 50, 50, 51, 51, 52, 54, 58, 59, 59, 62, 66, 67, 70, 76, 76, 77, 77, 79, 79, 80, 80, 208, 208, 374, 374, 538, 538, 539, 540, 566, 566, 618, 618, 619, 619, 686, 686, 717, 733, 773, 773, 773, 773, 806, 809, 809, 814, 843, 843, 844, 844, 893, 893, 905, 905, 906, 909, 953, 953, 1454, 1454, 1459, 1460, 1485, 1485, 2065, 2068, 2069, 2075, 2084, 2087, 2088, 2089, 2093, 2100, 2122, 2122]}, "(0, 0, ζ)": {"ζ = 0": [0, 0, 0, 19, 19, 32, 32, 35, 45, 45, 46, 51, 59, 61, 61, 61, 62, 62, 67, 76, 76, 76, 76, 78, 78, 81, 81, 85, 208, 208, 371, 372, 537, 537, 538, 538, 566, 567, 619, 619, 619, 619, 686, 687, 772, 772, 772, 772, 802, 803, 808, 808, 808, 808, 843, 843, 843, 843, 893, 894, 906, 906, 907, 907, 958, 959, 1454, 1454, 1456, 1456, 1490, 1493, 2067, 2067, 2069, 2069, 2088, 2088, 2090, 2090, 2116, 2120, 2126, 2129], "ζ = 1/4*": [6, 6, 13, 17, 17, 32, 35, 35, 43, 43, 46, 51, 56, 58, 61, 61, 62, 62, 73, 76, 76, 76, 76, 79, 79, 81, 81, 83, 208, 208, 372, 372, 537, 537, 538, 538, 566, 567, 619, 619, 619, 619, 686, 686, 772, 772, 772, 772, 802, 803, 808, 808, 808, 808, 843, 843, 843, 843, 893, 893, 906, 906, 907, 907, 958, 959, 1455, 1455, 1455, 1455, 1491, 1492, 2067, 2067, 2069, 2069, 2088, 2088, 2089, 2089, 2117, 2119, 2127, 2129], "ζ = 1/2": [11, 11, 11, 11, 25, 25, 40, 40, 40, 40, 48, 48, 56, 56, 62, 62, 62, 62, 76, 76, 76, 76, 79, 79, 80, 80, 80, 80, 208, 208, 372, 372, 537, 537, 537, 537, 566, 566, 619, 619, 619, 619, 686, 686, 772, 772, 772, 772, 802, 802, 808, 808, 808, 808, 843, 843, 843, 843, 893, 893, 906, 906, 906, 906, 959, 959, 1455, 1455, 1455, 1455, 1492, 1492, 2068, 2068, 2068, 2068, 2089, 2089, 2089, 2089, 2118, 2118, 2128, 2128]}}, "density_of_states": {"bin_width_cm-1": 200, "percent_of_modes": [33, 5, 7, 14, 19, 0, 0, 7, 0, 0, 14]}, "mean_frequency_cm-1": 741, "mean_frequency_by_element_cm-1": {"Cs": 55, "Ir": 108, "H": 1110}, "debye_temperature_of_the_mean_frequency_K": 1422, "widest_gap_cm-1": 572, "branch_groups": [{"branches": 28, "range_cm-1": [0, 104], "kinetic_energy_percent": {"Cs": 64, "Ir": 35}}, {"branches": 2, "range_cm-1": [207, 208], "kinetic_energy_percent": {"Ir": 98}}, {"branches": 2, "range_cm-1": [371, 374], "kinetic_energy_percent": {"H": 100}}, {"branches": 4, "range_cm-1": [537, 540], "kinetic_energy_percent": {"H": 100}}, {"branches": 2, "range_cm-1": [566, 567], "kinetic_energy_percent": {"H": 100}}, {"branches": 4, "range_cm-1": [617, 620], "kinetic_energy_percent": {"H": 97}}, {"branches": 2, "range_cm-1": [686, 687], "kinetic_energy_percent": {"H": 100}}, {"branches": 10, "range_cm-1": [716, 814], "kinetic_energy_percent": {"H": 100}}, {"branches": 4, "range_cm-1": [843, 844], "kinetic_energy_percent": {"H": 100}}, {"branches": 2, "range_cm-1": [892, 894], "kinetic_energy_percent": {"H": 99}}, {"branches": 4, "range_cm-1": [904, 909], "kinetic_energy_percent": {"H": 100}}, {"branches": 2, "range_cm-1": [952, 959], "kinetic_energy_percent": {"H": 98}}, {"branches": 4, "range_cm-1": [1454, 1462], "kinetic_energy_percent": {"H": 99}}, {"branches": 2, "range_cm-1": [1484, 1493], "kinetic_energy_percent": {"H": 100}}, {"branches": 12, "range_cm-1": [2065, 2129], "kinetic_energy_percent": {"H": 100}}], "zero_point_energy_meV_per_atom": 137.8, "vibrational_free_energy_meV_per_atom": {"50 K": 137, "100 K": 132, "200 K": 117, "298 K": 97, "600 K": 10, "1000 K": -150}, "vibrational_entropy_J_per_K_mol_atoms": {"50 K": 5.7, "100 K": 11.0, "200 K": 17.4, "298 K": 22.1, "600 K": 33.1, "1000 K": 43.4}, "isochoric_heat_capacity_J_per_K_mol_atoms": {"50 K": 6.7, "100 K": 8.3, "200 K": 10.6, "298 K": 13.2, "600 K": 18.5, "1000 K": 21.6}, "isochoric_specific_heat_at_298_K_J_per_g_K": 0.233, "mean_on_site_force_constant_N_per_m": {"Cs": 27, "Ir": 484, "H": 94}, "rms_displacement_along_one_axis_at_298_K_Å": {"Cs": 0.168, "Ir": 0.136, "H": 0.203}, "rms_displacement_along_one_axis_at_0_K_Å": {"Cs": 0.051, "Ir": 0.039, "H": 0.144}, "rms_displacement_by_axis_at_298_K_Å": {"Cs": {"c": 0.181, "perpendicular to c": 0.162}, "Ir": {"c": 0.135, "perpendicular to c": 0.137}, "H": {"c": 0.196, "perpendicular to c": 0.206}}}, "structure": {"cell": {"a": 6.289, "c": 15.42}, "sites": [["Cs", "2b", 0, 0, 0.25], ["Cs", "4f", "1/3", "2/3", 0.0879], ["Ir", "4f", "1/3", "2/3", 0.6681], ["H", "6h", 0.5419, 0.0838, 0.25], ["H", "12k", 0.2215, 0.443, 0.5998]], "relaxed_in": "r²SCAN", "starting_structure": "a calculated one from the Alexandria database"}, "ground_state": {"method": "r²SCAN", "program": "dft", "energy_above_hull_meV_per_atom": 0, "magnetic_order": "none"}, "notes_on_the_results": {"notes": ["The optical frequencies at Γ are without the shift of the longitudinal modes, which takes none above the highest.", "The zone's boundary is listed only where a wave doubles the cell. The softest mode there has 50% of its kinetic energy on Cs and 49% on Ir, and moves the atoms mostly perpendicular to c."]}, "run_times": {"this_property": ["r²SCAN single point (28 atoms, 72 k-points): 26 s on 4 vCPUs (AMD EPYC).", "r²SCAN single point, 44 runs: from 11 s (28 atoms, 72 k-points) to 95 s (56 atoms, 36 k-points) on 16 vCPUs, summing to 29 min.", "r²SCAN DFPT permittivity and Born charges with their ground state (28 atoms, 50 k-points, further k-points of its own for the field's response): 20 s on 16 vCPUs (Intel Xeon).", "phonopy, phonon spectrum and thermal properties from given force constants (28 atoms): 4 s on 4 vCPUs (AMD EPYC).", "phonopy, phonon density of states from given force constants (28 atoms): 2 s on 4 vCPUs (AMD EPYC).", "phonopy, phonon dispersion from given force constants (28 atoms): 2 s on 4 vCPUs (AMD EPYC).", "Together these used 8.0 vCPU-hours."]}}